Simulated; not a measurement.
{"formula": "Ca0.625Y0.375VO3", "space_group": "Pnma", "property": "random alloy", "of": {"alloy": "Ca1-xYxVO3", "x": 0.375}, "method": {"name": "r²SCAN+U (U = 1 eV on V) on a special quasirandom cell of 80 atoms, at 0 K and without the entropy of mixing; the gap is HSE06's without spin–orbit coupling, from that cell's highest filled level to its lowest empty one", "program": "The DFT code, and icet 4.0 for the arrangement", "known_error": "In our tests on seven magnetic oxides of Ti or V, HSE06's gap was 0.9 to 2.2 eV wider than the measured one."}, "notes": ["The gap is that of one small arrangement, whose outermost levels may lie on a few atoms, so it can differ in a larger cell.", "HSE06 can hold up the moments of an open d shell, and open a false gap in a compound that is really a metal, or make a real gap far too wide.", "r²SCAN+U can choose the wrong magnetic order for an end member, or give one to a crystal that really has none.", "The distances are means over each shared site's 8 nearest atoms.", "The formation energy is relative to fcc Ca, hcp Y (ferromagnetic in r²SCAN, unlike the real metal; the moments lower that metal by about 40 meV per Y atom), V's fitted energy and O₂'s fitted energy."], "caution": "Some of these results are doubtful; see the notes after them.", "structure": {"cell": {"a": 5.455, "b": 7.577, "c": 5.298}, "sites": [[{"Ca": 0.625, "Y": 0.375}, "4c", 0.0522, 0.25, 0.4877], ["V", "4a", 0, 0, 0], ["O", "4c", 0.475, 0.25, 0.5868], ["O", "8d", 0.2081, 0.5457, 0.7005]], "relaxed_in": "r²SCAN+U", "starting_structure": "one between the relaxed CaVO3 and YVO3, both begun in the structure of CaVO3, which is a calculated one from the Materials Project"}, "values": {"band_gap_eV": 1.36, "mixing_energy_meV_per_atom": -6.0, "interaction_parameter_eV_per_shared_site": -0.129, "formation_energy_eV_per_atom": -3.078, "net_spin_moment_μB_per_atom": 0.28, "mean_sizes_of_spin_moments_in_atomic_spheres_μB": {"V": 1.07}, "density_g_per_cm3": 4.77, "volume_Å3_per_atom": 10.95, "volume_above_vegards_law_percent": -0.1, "mean_nearest_neighbour_distances_Å": {"Ca–O": 2.49, "Y–O": 2.42}}, "ground_state": {"method": "r²SCAN+U", "program": "dft", "energy_above_hull_meV_per_atom": 6}, "notes_on_the_results": {"notes": ["Among measured and predicted phases the hull is of Ca3YV4O12 (P1) and CaYV2O6 (P2_1), and lies 12 meV per atom below the end members in this structure, from which the mixing energy is taken.", "The cell's spins were started in the ferromagnetic order that was found for YVO3, with its ions' orbitals filled as in the end members. Another cell, which was started in CaVO3's order, gave a mixing energy of −5.9 meV per atom, at x = 0.375. No other start was tried, so a lower state may exist, and a real alloy's spins may be disordered. The mixing energy is taken from each end member's own lowest state, which for CaVO3 is antiferromagnetic.", "A U can give moments to a compound with one d electron that really has none, as it does the metal SrVO₃, and VO₂, whose ions really pair. An end member here has similarly small moments, so the alloy's values may share that doubt.", "The structure is the supercell's average, in CaVO3's symmetry, and the atoms lie up to 0.13 Å from its sites. A learned potential took the relaxation's first steps, and DFT finished it."]}, "run_times": {"this_property": ["r²SCAN+U single point, 28 runs (20 atoms): from 9 s (90 k-points, light settings) to 45 s (96 k-points, spin-polarised, light settings) on 4 vCPUs (AMD EPYC), summing to 9.9 min.", "r²SCAN+U single point, 94 runs (spin-polarised): from 10 s (20 atoms, 192 k-points, light settings) to 16 min (80 atoms, 48 k-points) on 16 vCPUs, summing to 88 min.", "r²SCAN+U search for the lowest filling of the orbitals, 7 runs (20 atoms, spin-polarised, light settings): from 15 s to 9.0 min (both of those: 18 k-points) on 4 vCPUs (AMD EPYC), summing to 24 min.", "r²SCAN+U relaxation, 23 runs (spin-polarised): from 16 s (20 atoms, 36 k-points, 5 steps) to 19 min (80 atoms, 3×3×3 k-mesh, 6 steps) on 16 vCPUs (AMD EPYC), summing to 45 min.", "r²SCAN+U single point with band energies, 7 runs (spin-polarised): from 16 s (20 atoms, 200 k-points, bands at 10 k-points) to 25 min (80 atoms, 48 k-points, bands at 67 k-points) on 16 vCPUs (AMD EPYC), summing to 48 min.", "The learned potential PET-OMat, first guess at the structure, which DFT may not use (20 atoms): 9 s on 4 vCPUs (AMD EPYC).", "The learned potential PET-OMat, relaxations of the shaken end members, with the choice of their supercell (80 atoms): 37 s on 4 vCPUs (AMD EPYC).", "icet and the learned potential PET-OMat, search for a special quasirandom structure, and its relaxation to start DFT from (80 atoms): 2.0 min on 4 vCPUs (AMD EPYC).", "r²SCAN+U relaxation, with its SCF unconverged, 2 runs (80 atoms, 3×3×3 k-mesh, spin-polarised): 25 min each on 16 vCPUs (AMD EPYC).", "r²SCAN+U relaxation, unconverged, 2 runs (80 atoms, 3×3×3 k-mesh, spin-polarised, 6 steps): 2.4 to 3.8 h each on 32 vCPUs (AMD EPYC).", "r²SCAN+U relaxation, unconverged, 2 runs (80 atoms, 3×3×3 k-mesh, spin-polarised, 6 steps): 16 min each on 16 vCPUs (AMD EPYC).", "HSE06 single point with band energies (80 atoms, 8 k-points, bands at 1 k-point, spin-polarised): 5.9 min on 32 vCPUs (AMD EPYC).", "Together these used 274 vCPU-hours.", "Its runs, timed or not, include those on its pure end members."]}}